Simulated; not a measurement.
{"formula": "Ca3Cr2Si3O12", "space_group": "Ia-3d", "property": "relaxed structure and ground state", "method": {"name": "LAK", "program": "VASP 6.6.1", "in_general": "The crystal is relaxed with density functional theory in VASP, a plane-wave PAW code, using LAK, a meta-GGA functional, with spin. DFT starts from a learned potential's guess (PET-MAD or PET-OMat) where that lies near the starting structure, and from the starting structure too where the guess goes far. A few collinear magnetic orders are tried wherever a moment survives, and the relaxation keeps the starting symmetry unless such an order lowers it. All this is at 0 K, for perfectly ordered crystals, without zero-point energy, spin–orbit coupling, a Hubbard U or long-range dispersion forces. VASP gives the energies, forces and stresses, and our own optimiser moves the atoms and the cell, with the stress corrected for the finite cutoff."}, "structure": {"cell": {"a": 12.064}, "sites": [["Ca", "24c", 0.125, 0, 0.25], ["Cr", "16a", 0, 0, 0], ["Si", "24d", 0.375, 0, 0.25], ["O", "96h", 0.0396, 0.0477, 0.655]], "relaxed_in": "LAK", "starting_structure": "a measured one from the Crystallography Open Database", "before_relaxation": {"space_group": "Ia-3d", "cell": {"a": 11.997}, "sites": [["Ca", "24c", 0.125, 0, 0.25], ["Cr", "16a", 0, 0, 0], ["Si", "24d", 0.375, 0, 0.25], ["O", "96h", 0.0392, 0.0477, 0.6543]]}}, "values": {"volume_Å3_per_atom": 10.97, "density_g_per_cm3": 3.79, "formation_energy_eV_per_atom": -3.119, "band_gap_eV": 3.69, "least_direct_gap_eV": 3.69, "magnetic_order": "antiferromagnetic", "net_spin_moment_μB_per_formula_unit": 0.0, "largest_atomic_spin_moment_μB": 2.47}, "measured": ["Measured at an unlisted temperature: a = 11.997 Å (Andrut and Wildner, Physics and Chemistry of Minerals, 2002; COD 9007149). The relaxed volume is 1.7% larger. In the measured cell, the relaxed fractional coordinates put every atom within 0.01 Å of its measured place."], "notes_on_the_results": {"notes": ["Relaxed Ca₃Cr₂Si₃O₁₂: space group Ia-3d, 80 atoms in the primitive cell, 10.97 Å³ per atom, 3.79 g/cm³", "Neighbours: Ca has 8 O (4 at 2.36 and 4 at 2.51 Å). Cr has 6 O at 2.01 Å [CrO₆ octahedron]. Si has 4 O at 1.65 Å [SiO₄ tetrahedron, angles 102 to 113°]. O has 1 Si at 1.65 Å, 1 Cr at 2.01 Å (Si–O–Cr 134°) and 2 Ca at 2.36 and 2.51 Å. The shortest Ca–Si distance is 3.02 Å, Ca–Cr 3.37 Å, Cr–Si 3.37 Å, Ca–Ca 3.69 Å and Si–Si 3.69 Å.", "Formation energy: −3.119 eV per atom, from fcc Ca (space group Fm-3m), antiferromagnetic bcc Cr (space group Im-3m), Si (space group Fd-3m) and O₂ molecules.", "Magnetism: antiferromagnetic, with no net moment. Spins are opposed in all of the Cr–Cr pairs at 5.22 Å and in none at 6.03 Å. The spins form alternating (100) layers, 3.0 Å apart. The moments within atomic spheres, whose radii are about 0.4 of each atom's shortest bond and so grow with it, are Cr ±2.47 μB. A doubled cell would be over our limit of 80 atoms, so spins that are one cell apart were parallel in every start.", "This is the lowest state found from five collinear starts. On the structure relaxed from parallel spins, rougher runs with fewer k-points give the states these energies in meV per Cr, by the share of Cr–Cr pairs that are opposed: this order (all at 5.22 Å), −1.2; parallel, 0; half at 5.22 Å, +0.2; no moments, +3200. With the full k-points, and relaxed only where that promised a gain, this state lies 1.3 meV per Cr below parallel spins. Relaxing this order promised next to no gain, so its structure is the one to which the parallel start relaxed. In the list, the state at +3200 is a metal.", "Band gap (LAK): 3.69 eV, direct, at H. The conduction bands are as low at a point near k = (0.67, 0, 0), to within 0.01 eV. Here k is in the reciprocal axes of the conventional cell."]}, "run_times": {"this_calculation": ["The learned potential PET-OMat, first guess at the structure, which DFT may not use (80 atoms): 15 s on 4 vCPUs (Intel Xeon).", "VASP, LAK single point, 4 runs (80 atoms, 2×2×2 k-mesh, light settings): from 37 min to 74 min (spin-polarised) on 4 vCPUs (AMD EPYC), summing to 4.2 h.", "VASP, LAK single point, 4 runs (80 atoms, spin-polarised): from 18 min (2×2×2 k-mesh, light settings) to 33 min (3×3×3 k-mesh) on 16 vCPUs (Intel Xeon), summing to 1.7 h.", "The learned potential PET-OMat, finite-difference Hessian to precondition DFT's relaxation (80 atoms): 11 s on 4 vCPUs (Intel Xeon).", "VASP, LAK relaxation (80 atoms, 2×2×2 k-mesh, spin-polarised, 3 steps): 52 min on 16 vCPUs (AMD EPYC).", "VASP, LAK single point with band energies (80 atoms, 3×3×3 k-mesh, bands at 11 k-points, spin-polarised): 86 min on 16 vCPUs (Intel Xeon).", "Together these used 81 vCPU-hours."]}}